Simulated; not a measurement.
{"formula": "AgPdTe2", "space_group": "Pmma", "property": "band gap", "method": {"name": "HSE06, without phonons or spin–orbit coupling, but for the values that name the coupling", "program": "dft", "known_error": "In our tests HSE06 closed several narrow gaps, of up to 0.3 eV, and an optical one of 0.75 eV. A zero can also be false where the real crystal has a lower symmetry."}, "notes": ["The calculation keeps the crystal's symmetry, so it could miss a gap that needs orbitals or charges to order, or atoms to pair."], "values": {"band_gap_eV": 0.0, "band_gap_with_spin_orbit_eV": 0.0}, "structure": {"cell": {"a": 5.806, "b": 4.276, "c": 7.571}, "sites": [["Ag", "2a", 0, 0, 0], ["Pd", "2d", 0, 0.5, 0.5], ["Te", "2e", 0.25, 0, 0.3541], ["Te", "2f", 0.25, 0.5, 0.8122]], "relaxed_in": "r²SCAN", "starting_structure": "a calculated one from the Alexandria database"}, "ground_state": {"method": "r²SCAN", "program": "dft", "energy_above_hull_meV_per_atom": 64, "band_gap_eV": 0.0, "band_gap_with_spin_orbit_eV": 0.0, "magnetic_order": "none"}, "notes_on_the_results": {"notes": ["When HSE06 is made self-consistent with spin–orbit coupling, there is still no gap."]}, "run_times": {"this_property": ["HSE06 single point with band energies (8 atoms, 108 k-points, bands at 13 k-points): 33 s on 16 vCPUs (AMD EPYC).", "HSE06 single point (8 atoms, 108 k-points): 23 s on 16 vCPUs (AMD EPYC).", "r²SCAN+SOC single point with band energies (8 atoms, 144 k-points, with a search for the band edges over many further k-points): 29 s on 16 vCPUs (AMD EPYC).", "HSE06+SOC single point with band energies (8 atoms, 108 k-points, bands at 4 k-points): 2.7 min on 32 vCPUs (AMD EPYC).", "Together these used 1.8 vCPU-hours."]}}